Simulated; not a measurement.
{"formula": "La5GaSn2", "space_group": "I4/mcm", "property": "magnetic ground state among collinear orders", "method": {"name": "r²SCAN", "program": "dft", "known_error": "On metals with no moment on V to Ni or in an f shell in our tests, it told rightly whether a magnet has a net moment or is an antiferromagnet in 4 of 7, gave moments to 7 of 18 that have no magnetic order, and made weak magnets' moments several times too large. Its competing phases and elements may have used any of our builds. Put on one zero, their energies agreed within 0.13 meV per atom in nine of ten, but about one magnetic run in fifty ended in another state."}, "notes": ["The moments are spins alone, and a site's is that within a sphere whose radius is about 0.4 of its atom's shortest bond.", "A label such as La1 counts that element's sites, in the structure's order.", "The values with spin–orbit coupling rest on a further run, with no atom moved and the spins started along c. All the others leave it out.", "The polarisation is averaged over about 0.1 eV.", "r²SCAN can give a metal moments that are too large, or that the real one lacks, and can choose the wrong order."], "caution": "Some of these results are doubtful; see the notes after them.", "values": {"magnetic_order": "ferromagnetic", "kind_of_order_is_decided_in_this_method": true, "net_moment_μB_per_formula_unit": 2.7, "magnetisation_T": 0.12, "site_moments_μB": {"La1": 0.35, "La2": 0.22, "Ga": -0.05, "Sn": -0.05}, "spin_polarisation_at_fermi_level_percent": 44, "with_spin_orbit": {"sizes_of_spin_moments_μB": {"La": {"from": 0.22, "to": 0.37}}, "net_spin_moment_μB_per_formula_unit": 2.73}, "without_it_on_the_same_k_points": {"sizes_of_spin_moments_μB": {"La": {"from": 0.22, "to": 0.37}}, "net_spin_moment_μB_per_formula_unit": 2.72}, "list_of_orders": [{"order": "parallel spins", "energy_meV_per_magnetic_atom": 0}, {"order": "another order (0.3 μB on only 1/5 of the La)", "energy_meV_per_magnetic_atom": 7.8}, {"order": "no moments", "energy_meV_per_magnetic_atom": 29}]}, "structure": {"cell": {"a": 12.695, "c": 6.471}, "sites": [["La", "4b", 0, 0.5, 0.25], ["La", "16k", 0.081, 0.2098, 0], ["Ga", "4a", 0, 0, 0.25], ["Sn", "8h", 0.1604, 0.6604, 0]], "relaxed_in": "r²SCAN", "starting_structure": "a calculated one from the Alexandria database"}, "ground_state": {"method": "r²SCAN", "program": "dft", "energy_above_hull_meV_per_atom": 5}, "notes_on_the_results": {"notes": ["By their coarse meshes of k-points, the list's energies can be several meV off.", "This is the lowest state found from 11 collinear starts. The list's distances and energies, per La, are from rougher runs with fewer k-points, on the structure relaxed from parallel spins. With the two compared states relaxed and with the full k-points, the best other state lies 7.0 meV per La higher."]}}